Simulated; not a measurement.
{"formula": "BaMgRuP", "space_group": "P4/nmm", "property": "Mössbauer parameters", "of": {"nucleus": "99Ru"}, "method": {"name": "r²SCAN+rVV10", "program": "dft", "known_error": "In our tests its isomer shifts missed 11 measured ones by 0.06 mm/s on average, of a range of 1.9."}, "notes": ["The parameters are for atoms at rest. Velocities are for the γ ray of 89.4 keV. The coupling is eQVzz, for the excited level's tabulated quadrupole moment Q of +231 mb (Stone, IAEA, INDC(NDS)-0833, 2021).", "The isomer shift is against Ru metal, from the density at the nucleus by a straight line that is fitted to the measured shifts of 11 sites. Four of those are complex ions, which we calculated in salts of our own choice. We haven't compared this nucleus's calculated couplings with measured ones."], "values": {"sites": {"Ru": {"isomer_shift_mm_per_s": -0.38, "quadrupole_coupling_mm_per_s": 0.35, "Vzz_1e21_V_per_m2": 4.57, "asymmetry": 0, "Vzz_axis": "along c"}}}, "structure": {"origin_choice": 2, "cell": {"a": 4.064, "c": 12.579}, "sites": [["Ba", "2c", 0.25, 0.25, 0.2747], ["Mg", "2a", 0.75, 0.25, 0], ["Ru", "2b", 0.75, 0.25, 0.5], ["P", "2c", 0.25, 0.25, 0.5907]], "relaxed_in": "r²SCAN+rVV10", "starting_structure": "a calculated one from the Alexandria database"}, "ground_state": {"method": "r²SCAN+rVV10", "program": "dft", "energy_above_hull_meV_per_atom": 125, "magnetic_order": "none"}, "notes_on_the_results": {"notes": ["By Löwdin's projections, Ru's d orbitals hold 7.50 electrons, and dxy + dx²−y² − (dxz + dyz)/2 − dz² is −0.28, with z along the axis of Vzz. These counts move charge from anions to cations, so they compare only between sites with like neighbours, and to about 0.03 electron. A positive imbalance makes Vzz more positive, but uneven p orbitals, which aren't counted, often outweigh it."]}, "run_times": {"this_property": ["r²SCAN+rVV10 single point with electric field gradients, 2 runs (8 atoms): 9 s (968 k-points) and 10 s (1,960 k-points) on 16 vCPUs.", "r²SCAN+rVV10 single point (8 atoms, 432 k-points): 13 s on 4 vCPUs (AMD EPYC).", "Together these used 5.9 vCPU-minutes."]}}